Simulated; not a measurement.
{"formula": "Tl3AsS4", "space_group": "Pnma", "property": "orbital make-up of the electronic states", "method": {"name": "r²SCAN+rVV10, with Löwdin's projections of the states", "program": "our DFT code", "known_error": "In our tests on 61 crystals, our DFT code and VASP agreed within 0.05 eV on a centre and 1 point on a share nine times in ten, but another choice of orbitals often changes a share by 10 to 60% of itself, and typically moves a centre by 0.1 eV, or by 0.3 for an early metal's d and 0.7 for a metal's p."}, "notes": ["Our DFT code projects the states on free atoms' orbitals, made orthogonal by Löwdin's method, and our own script averages over energy, so counts and shares are approximate.", "A shell's centre is the mean energy of the middle 80% of its filled states, over all its element's atoms, and its marks are the means around their 10% and 90% points. Its count includes its share of the bonds, so a formally empty shell has one too.", "Energies are from the valence-band top, and states are counted down to −17 eV. A shell may have gaps between its marks, so its centre is a mean and needn't be a level. Weight in a distant band can pull a mark far out, and the centre too.", "The shares of the highest filled and the lowest empty state are means over any states that are degenerate with them. Those within 0.3 eV can differ, since a flatter band nearby can outweigh that state.", "The rest of the states lies in shells that aren't named, such as most elements' outer s, or in no orbital, as between the atoms.", "These states are calculated without spin–orbit coupling, which would split Tl 6p.", "The remaining notes are on the crystal's structure and ground state.", "The gap in r²SCAN+rVV10 is typically 20 to 30% too narrow, by our tests."], "structure": {"cell": {"a": 8.889, "b": 10.781, "c": 9.083}, "sites": [["Tl", "4c", 0.1121, 0.25, 0.1098], ["Tl", "8d", 0.0633, 0.5485, 0.3045], ["As", "4c", 0.2187, 0.25, 0.5271], ["S", "4c", 0.1936, 0.25, 0.7674], ["S", "4c", 0.494, 0.25, 0.0674], ["S", "8d", 0.1565, 0.5854, 0.9644]], "relaxed_in": "r²SCAN+rVV10", "starting_structure": "a measured one from the Crystallography Open Database"}, "values": {"filled_shells": {"Tl 6s": {"electrons_per_atom": 1.9, "centre_eV": -4.07, "lower_mark_eV": -5.7, "upper_mark_eV": -0.7}, "Tl 6p": {"electrons_per_atom": 0.9, "centre_eV": null, "lower_mark_eV": null, "upper_mark_eV": -1.0}, "As 4s": {"electrons_per_atom": 1.4, "centre_eV": -13.0, "lower_mark_eV": -15.6, "upper_mark_eV": -8.4}, "As 4p": {"electrons_per_atom": 2.7, "centre_eV": null, "lower_mark_eV": null, "upper_mark_eV": -3.8}, "S 3p": {"electrons_per_atom": 4.5, "centre_eV": -2.3, "lower_mark_eV": -5.8, "upper_mark_eV": -0.7}}, "shares_within_0.3_eV_of_the_valence_band_top_percent": {"S 3p": 68, "Tl 6s": 26, "Tl 6p": 4, "the rest": 2}, "shares_within_0.3_eV_of_the_conduction_band_bottom_percent": {"S 3p": 46, "Tl 6p": 23, "As 4s": 23, "Tl 6s": 2, "As 4p": 1, "the rest": 6}, "shares_of_the_highest_filled_state_percent": {"S 3p": 70, "Tl 6s": 27, "Tl 6p": 1, "the rest": 1}, "shares_of_the_lowest_empty_state_percent": {"S 3p": 40, "Tl 6p": 31, "As 4s": 22, "Tl 6s": 1, "As 4p": 1, "the rest": 6}}, "ground_state": {"method": "r²SCAN+rVV10", "program": "our DFT code", "energy_above_hull_meV_per_atom": 0, "magnetic_order": "none"}, "notes_on_the_results": {"notes": ["Part of Tl 6p lies far down, among the s bands, which pull its lower mark down to −13.4 eV, and can pull its centre too, which comes out at −4.08 eV, so neither is given as a value.", "Part of As 4p lies far down, among the s bands, which pull its lower mark down to −12.8 eV, and can pull its centre too, which comes out at −7.01 eV, so neither is given as a value."]}, "run_times": {"this_property": ["Our DFT code, r²SCAN+rVV10 single point with density of states (32 atoms, 3×3×3 k-mesh, 252-point k-mesh for the density of states): 86 s on 16 vCPUs (AMD EPYC)."]}}